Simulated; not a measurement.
{"formula": "CaS3O10", "space_group": "P2_1/c", "property": "Seebeck coefficient against doping and temperature", "of": {"carriers": "electrons"}, "method": {"name": "Boltzmann equation at a constant relaxation time, on HSE06's bands with spin–orbit coupling, as our own script fitted them to its levels and r²SCAN's", "program": "The DFT code and BoltzTraP2 26.3.1", "known_error": "In our only tests with gaps over 1 eV in r²SCAN, on three oxides and TiCoSb, whose gaps reach 2.2 eV, it fell short of all 14 measured coefficients, typically by a third. Our checks add no k-points between the lines that a note describes, so a value can occasionally be off by several times what they show, above all where many bands cross near an edge, as in a supercell."}, "notes": ["Each mass is that of one parabolic band with as many electrons and the same conductivity or Seebeck coefficient. The Seebeck mass is null where no such band was found.", "The values without an axis are for grains of all orientations side by side. In so low a symmetry the axes are the conductivity's principal ones, which are found anew at each doping and temperature.", "While one sign of carrier conducts, the coefficient depends on how the relaxation time changes with energy, and not on its length. The second set of values has scattering in proportion to the density of states, which in doped crystals missed measurements by more, nearly always falling short, and sometimes had the wrong sign.", "The highest power factor is sought among the dopings of 10¹⁷ to 10²¹ per cm³ that give the coefficient the carriers' own sign, and leave the Fermi level within 0.5 eV of the gap.", "Doping only moves the Fermi level in the static crystal's bands, which is crude at 10²¹ per cm³. Phonon drag and polarons are left out, and whether the crystal can be so doped or so heated isn't calculated.", "The remaining notes are on the crystal's structure and ground state.", "The gap in r²SCAN is typically 20 to 30% too narrow, by our tests."], "values": {"net_doping_per_cm3": [1e+18, 1e+19, 1e+20, 1e+21], "seebeck_coefficient_microvolt_per_K": {"300 K": [-470, -275, -106, 2], "600 K": [-564, -366, -179, -31], "900 K": [-629, -432, -238, -66]}, "seebeck_coefficient_with_scattering_by_density_of_states_microvolt_per_K": {"300 K": [-418, -224, -61, 82], "600 K": [-508, -310, -123, 43], "900 K": [-576, -378, -183, 0]}, "seebeck_coefficient_by_axis_microvolt_per_K": {"best conducting": {"300 K": [-472, -277, -110, -2], "600 K": [-567, -370, -183, -29], "900 K": [-630, -432, -238, -60]}, "second": {"300 K": [-470, -275, -106, -4], "600 K": [-564, -367, -179, -36], "900 K": [-631, -433, -240, -70]}, "third": {"300 K": [-467, -273, -103, 16], "600 K": [-559, -362, -174, -29], "900 K": [-626, -428, -235, -68]}}, "conductivity_over_relaxation_time_1e18_per_ohm_m_s": {"300 K": [0.031, 0.3, 2.7, 8.7], "600 K": [0.021, 0.21, 1.8, 6.8], "900 K": [0.012, 0.11, 1.0, 5.1]}, "conductivity_over_relaxation_time_by_axis_1e18_per_ohm_m_s": {"best conducting": {"300 K": [0.034, 0.34, 3.1, 11], "600 K": [0.024, 0.24, 2.1, 8.3], "900 K": [0.013, 0.13, 1.2, 6.0]}, "second": {"300 K": [0.03, 0.3, 2.7, 8.5], "600 K": [0.021, 0.21, 1.8, 6.8], "900 K": [0.011, 0.11, 1.0, 5.1]}, "third": {"300 K": [0.028, 0.27, 2.4, 6.4], "600 K": [0.019, 0.18, 1.6, 5.4], "900 K": [0.0098, 0.097, 0.87, 4.2]}}, "fermi_level_above_the_conduction_band_bottom_eV": {"300 K": [-0.08, -0.01, 0.08, 0.25], "600 K": [-0.22, -0.1, 0.03, 0.21], "900 K": [-0.42, -0.24, -0.05, 0.16]}, "conductivity_mass_in_electron_masses": {"300 K": [0.92, 0.93, 1.0, 3.2], "600 K": [1.3, 1.3, 1.5, 4.1], "900 K": [2.4, 2.5, 2.7, 5.6]}, "seebeck_mass_in_electron_masses": {"300 K": [0.83, 0.83, 0.84, null], "600 K": [0.86, 0.86, 0.86, 0.52], "900 K": [0.96, 0.96, 0.95, 0.75]}, "highest_power_factor_over_relaxation_time_1e10_W_per_m_K2_s": {"300 K": 3.3, "600 K": 5.9, "900 K": 6.2}, "doping_at_that_power_factor_per_cm3": {"300 K": 5e+19, "600 K": 1e+20, "900 K": 2e+20}, "seebeck_coefficient_at_that_power_factor_microvolt_per_K": {"300 K": -148, "600 K": -179, "900 K": -192}, "gap_of_these_bands_eV": 7.28}, "structure": {"cell": {"a": 8.425, "b": 9.075, "c": 12.935, "beta": 128.83}, "sites": [["Ca", "4e", 0.2259, 0.2253, 0.0228], ["S", "4e", 0.0556, 0.0763, 0.2128], ["S", "4e", 0.2961, 0.612, 0.1388], ["S", "4e", 0.3533, 0.6645, 0.502], ["O", "4e", 0.0078, 0.5759, 0.6728], ["O", "4e", 0.0918, 0.6552, 0.0795], ["O", "4e", 0.1182, 0.1609, 0.1497], ["O", "4e", 0.1646, 0.1045, 0.3511], ["O", "4e", 0.1784, 0.6497, 0.3488], ["O", "4e", 0.3196, 0.5644, 0.5716], ["O", "4e", 0.328, 0.0423, 0.6338], ["O", "4e", 0.3299, 0.6721, 0.0273], ["O", "4e", 0.4526, 0.6863, 0.26], ["O", "4e", 0.4608, 0.1578, 0.9793]], "relaxed_in": "r²SCAN", "starting_structure": "a calculated one from the Materials Project"}, "ground_state": {"method": "r²SCAN", "program": "dft", "energy_above_hull_meV_per_atom": 0, "magnetic_order": "none"}, "notes_on_the_results": {"notes": ["The bands are r²SCAN's, corrected by a fit to HSE06's own levels at 34 k-points. Near the edges the fit misses a point that is left out of it by about 2 meV, on average.", "The bands have a gap of 7.28 eV, against a gap of 5.98 eV in r²SCAN with spin–orbit coupling.", "Within 0.3 eV of their bottom, the conduction bands have minima at Γ (one valley) and at the zone-boundary point k = (0.5, 0.5, 0) (one valley, 0.29 eV higher). Here k is in the reciprocal axes of the conventional cell. Valleys with a barrier of under 15 meV between them count as one. Where two bands cross, the interpolation can make the crossing look like a valley.", "The sums count the calculated bands' states within 1.2 eV of the band edges, with BoltzTraP2's limit on the Fermi function's argument (fd._FD_XMAX) set to 60. For the second set, our script finds the mean squared velocity at each energy in bins of 0.005 meV, on up to eight randomly shifted k-meshes.", "BoltzTraP2 interpolated the bands from 167 k-points that symmetry leaves distinct, and misses further points near the edges by about 2 meV. The crystal's lattice planes lie up to 10.1 Å apart, so each k-point near a band edge was put on a line of 12 across the zone, at right angles to those planes. As a check, the sums were repeated with lines of half as many, and with a Fourier series that is smoother from one line to the next, each time with other random shifts. That changes the given tables of Seebeck coefficients and conductivities by 3% or less, with a coefficient's size taken as at least 86 μV/K and at most 500."]}, "run_times": {"this_property": ["r²SCAN+SOC single point with band energies, 5 runs (56 atoms, 12 k-points): from 58 s (bands at 4 k-points) to 2.1 min (bands at 23 k-points) on 16 vCPUs (Intel Xeon), summing to 8.3 min.", "Gaussian-process model of a hybrid's correction to the bands, 3 runs: 1 to 2 s each on 4 vCPUs (AMD EPYC), summing to 4 s.", "HSE06+SOC single point with band energies, 5 runs (56 atoms, 6 k-points, bands at 6 k-points, light settings): 5.0 to 6.8 min each on 32 vCPUs (Intel Xeon), summing to 28 min.", "r²SCAN+SOC single point with band energies, 3 runs (56 atoms, 12 k-points): from 2.7 min (bands at 41 k-points) to 5.7 min (bands at 42 k-points) on 16 vCPUs (Intel Xeon), summing to 14 min.", "BoltzTraP2, band interpolation and Boltzmann transport, 3 runs (56 atoms, 26 bands): from 14 s (86 irreducible k-points) to 18 s (167 irreducible k-points) on 4 vCPUs (AMD EPYC), summing to 49 s.", "BoltzTraP2, band interpolation and search for valleys (56 atoms, 26 bands, 49 irreducible k-points): 3 s on 4 vCPUs (AMD EPYC).", "Together these used 21 vCPU-hours."]}}